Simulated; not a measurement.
{"formula": "SrLaBr5", "space_group": "P2_1/m", "property": "relaxed structure and formation energy", "method": {"name": "r²SCAN+rVV10", "program": "dft"}, "notes": ["The hull is built from a list of measured and predicted phases of these elements, in the same method. Most of those were relaxed by a learned potential and then loosely by DFT, which in a few left the potential's cell as it was.", "A label such as Br1 counts that element's sites, in the structure's order.", "The gap of a halide in r²SCAN+rVV10 is typically 25 to 35% too narrow, by our tests."], "structure": {"cell": {"a": 7.888, "b": 4.44, "c": 13.519, "beta": 88.35}, "sites": [["Sr", "2e", 0.0573, 0.25, 0.1484], ["La", "2e", 0.5723, 0.25, 0.6557], ["Br", "2e", 0.1632, 0.25, 0.9282], ["Br", "2e", 0.3096, 0.25, 0.4844], ["Br", "2e", 0.6574, 0.25, 0.2845], ["Br", "2e", 0.6423, 0.25, 0.8674], ["Br", "2e", 0.9451, 0.25, 0.6728]], "relaxed_in": "r²SCAN+rVV10", "before_relaxation": {"source": "a calculated one from the Materials Project", "space_group": "P2_1/m", "cell": {"a": 8.655, "b": 4.472, "c": 14.083, "beta": 92.8}, "sites": [["Sr", "2e", 0.0777, 0.25, 0.1423], ["La", "2e", 0.5767, 0.25, 0.6523], ["Br", "2e", 0.1427, 0.25, 0.9272], ["Br", "2e", 0.3238, 0.25, 0.4819], ["Br", "2e", 0.624, 0.25, 0.2912], ["Br", "2e", 0.6531, 0.25, 0.8607], ["Br", "2e", 0.9194, 0.25, 0.6799]]}}, "values": {"formation_energy_eV_per_atom": -2.272, "energy_above_hull_meV_per_atom": 82, "cohesive_energy_eV_per_atom": 4.21, "band_gap_eV": 3.17, "gap_is_direct": true, "least_direct_gap_eV": 3.17, "density_g_per_cm3": 4.39, "volume_Å3_per_atom": 33.81, "magnetic_order": "none", "dimensions_of_bonding": 3, "is_polar": false, "nearest_neighbours_Å": {"La–Br": 2.93, "Sr–Br": 3.02}, "neighbours": {"Sr": "8 Br at 3.02 to 3.61 Å", "La": "7 Br at 2.93 to 3.15 Å", "Br1": "3 Sr (2 at 3.02 and 1 at 3.07 Å)", "Br2": "3 La (2 at 3.05 and 1 at 3.15 Å)", "Br3": "2 La at 2.96 Å (97° apart) and 1 Sr at 3.61 Å", "Br4 and Br5": "1 La at 2.93 to 2.96 Å and 2 Sr at 3.25 to 3.28 Å"}, "lowest_mixture_of_other_formulas": [{"formula": "LaBr3", "space_group": "P6_3/m", "share_of_atoms": 0.571, "formation_energy_eV_per_atom": -2.301, "structure_is_from": "the Materials Project"}, {"formula": "SrBr2", "space_group": "P4/n", "share_of_atoms": 0.429, "formation_energy_eV_per_atom": -2.424, "structure_is_from": "the Materials Project"}], "energy_above_that_mixture_meV_per_atom": 82}, "notes_on_the_results": {"notes": ["DFT reaches this structure both by itself and after a learned potential has taken the relaxation's first steps. No distortion of lower symmetry was looked for, except any that an order of spins or orbitals brings, so the crystal may be unstable against one.", "Through its 8 Br, Sr shares faces with 2 Sr, edges with 2 Sr and 2 La, and corners with 2 La. Through its 7 Br, La shares edges with 2 Sr and 4 La, and corners with 2 Sr.", "The crystal's strongest bonds, judged by their lengths, formed layers before its relaxation, and now form a three-dimensional network. A bond that joins them, Sr–Br, has shortened from 4.54 to 3.61 Å.", "The formation energy is relative to fcc Sr (ferromagnetic in r²SCAN+rVV10, unlike the real metal; the moments lower that metal by about 8 meV per Sr atom), double hcp La and solid Br₂.", "Another structure of this formula, one from Alexandria in space group P2_1/m too but with its atoms arranged differently, lies 50 meV per atom below the crystal. That structure has a formation energy of −2.322 eV per atom and 32.5 Å³ per atom, and is listed with 14 atoms in its primitive cell. On its own mesh of k-points, that structure's gap is 3.6 eV in r²SCAN+rVV10.", "No moments survive from a start with parallel spins.", "The band gap is direct, at Γ. The conduction bands are as low at the zone-boundary point k = (0, 0, 0.5), to within 0.01 eV. Here k is in the reciprocal axes of the conventional cell."], "on_the_method": {"known_error": "On compounds with a large volume per atom in our tests, it missed measured formation enthalpies by 0.06 eV per atom and volumes by 1.7% on average. Its competing phases and elements may have used any of our builds. Put on one zero, their energies agreed within 0.13 meV per atom in nine of ten, but about one magnetic run in fifty ended in another state."}}, "run_times": {"relaxation_and_ground_state": ["r²SCAN+rVV10 single point (14 atoms, 24 k-points, spin-polarised): 25 s on 4 vCPUs (Intel Xeon).", "r²SCAN+rVV10 single point (14 atoms, 24 k-points, spin-polarised): 8 s on 16 vCPUs (Intel Xeon).", "r²SCAN+rVV10 relaxation, 4 runs (14 atoms): from 5 s (24 k-points, 7 steps) to 19 s (100 k-points, 2 steps) on 16 vCPUs, summing to 34 s.", "r²SCAN+rVV10 single point with band energies (14 atoms, 24 k-points, bands at 54 k-points): 6 s on 16 vCPUs (AMD EPYC).", "r²SCAN+rVV10 single point with band energies (14 atoms, 24 k-points, bands at 10 k-points): 19 s on 4 vCPUs (Intel Xeon).", "Together these used 16 vCPU-minutes."]}}